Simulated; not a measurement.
{"formula": "CsCeTeSe", "space_group": "P-3m1", "property": "magnetic ground state among collinear orders", "method": {"name": "r²SCAN+rVV10", "program": "dft", "known_error": "On compounds of Ce, Yb and the actinides in our tests, it told rightly whether a magnet has a net moment or is an antiferromagnet in 29 of 41, and gave moments to 30 of 43 that have no magnetic order. Its competing phases and elements may have used any of our builds. Put on one zero, their energies agreed within 0.13 meV per atom in nine of ten, but about one magnetic run in fifty ended in another state."}, "notes": ["The moments are spins alone, and a site's is that within a sphere whose radius is about 0.4 of its atom's shortest bond.", "A label such as Ce1 counts that element's sites, in the structure's order.", "The values with spin–orbit coupling rest on a further run, with no atom moved and the spins started along c. All the others leave it out. A small change in Ce's spin doesn't show that the coupling matters little.", "r²SCAN leaves the 4f electron of trivalent Ce at the Fermi level, which can make an insulator a metal. A partly filled 4f shell has several states in r²SCAN, and a calculation can end in one that is up to 0.1 eV per atom above the lowest.", "The nearest spins form triangles, whose three spins can't all be opposed. So a non-collinear order, which this search leaves out, may be lower.", "The moment on Ce is the spin alone, without the orbital moment, which opposes the spin and is usually larger."], "caution": "Some of these results are doubtful; see the notes after them.", "structure": {"cell": {"a": 4.532, "c": 17.195}, "sites": [["Cs", "2d", "1/3", "2/3", 0.2362], ["Ce", "1a", 0, 0, 0], ["Ce", "1b", 0, 0, 0.5], ["Te", "2d", "1/3", "2/3", 0.6058], ["Se", "2d", "1/3", "2/3", 0.9108]], "relaxed_in": "r²SCAN+rVV10", "starting_structure": "a calculated one from the Open Quantum Materials Database"}, "values": {"magnetic_order": "antiferromagnetic", "kind_of_order_is_decided_in_this_method": false, "net_moment_μB_per_formula_unit": 0.0, "site_moments_μB": {"Ce1": [1.02, -1.02], "Ce2": [1.04, -1.04]}, "with_spin_orbit": {"sizes_of_spin_moments_μB": {"Ce": 1.02}}, "without_it_on_the_same_k_points": {"sizes_of_spin_moments_μB": {"Ce": 1.03}}, "list_of_orders": [{"order": "the ground state's order (spins opposed in 2/3 of the Ce1–Ce1 pairs at 4.53 Å, 2/3 of the Ce2–Ce2 pairs at 4.53 Å and all of the Ce1–Ce2 pairs at 8.60 Å)", "energy_meV_per_magnetic_atom": -0.6}, {"order": "spins opposed in 2/3 of the Ce1–Ce1 pairs at 4.53 Å, 2/3 of the Ce2–Ce2 pairs at 4.53 Å and none of the Ce1–Ce2 pairs at 8.60 Å", "energy_meV_per_magnetic_atom": -0.6}, {"order": "spins opposed in 2/3 of the Ce1–Ce1 pairs at 4.53 Å, 2/3 of the Ce2–Ce2 pairs at 4.53 Å and half of the Ce1–Ce2 pairs at 8.60 Å", "energy_meV_per_magnetic_atom": -0.5}, {"order": "parallel spins", "energy_meV_per_magnetic_atom": 0}]}, "ground_state": {"method": "r²SCAN+rVV10", "program": "dft", "energy_above_hull_meV_per_atom": 11}, "notes_on_the_results": {"notes": ["A run with spin–orbit coupling can settle in several states, so it was started both afresh and from the saved density of a run without the coupling. The start from the density gives the values with the coupling, since it ended 91 meV per Ce atom below the fresh start, which had a gap of 0.26 eV. These starts can't rule out a still lower state. Each run that read the density was on the DFT code, and its time includes a repeat of the run that saved it.", "By their coarse meshes of k-points, the list's energies can be several meV off.", "The lowest orders that were compared lie within 1 meV per magnetic atom of each other, so in this method the crystal would order only below about 10 K, if at all, unless other pairs of spins couple more strongly.", "The magnetic order is undecided, since the lowest states are too close to rank with confidence. One of them has a net moment of 1.0 μB per formula unit, and the values are for another. Spins are opposed in 2/3 of the Ce1–Ce1 pairs at 4.53 Å and in 2/3 of the Ce2–Ce2 pairs at 4.53 Å. The spins form alternating (012) layers, 3.6 Å apart.", "This is the lowest state found from nine collinear starts. The list's distances and energies, per Ce, are from rougher runs with fewer k-points, on the structure relaxed from parallel spins. With the full k-points, and relaxed only where that promised a gain, this state lies 0.6 meV per Ce below parallel spins. Relaxing this order promised next to no gain, so its structure is the one to which the parallel start relaxed. The list leaves out further states, from −0.4 up.", "Beside the open 4f shell of trivalent Ce, the gap in r²SCAN+rVV10 usually opens at the 4f levels, and one of this size was typically a third of HSE06's in our tests."]}}